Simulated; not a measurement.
{"material": "amorphous Al₂SiO₅", "defect": "W in place of Al", "method": "These results are calculated by density functional theory, in the hybrid HSE06 unless a key names another functional. The film is modelled by 6 periodic cells, with no surface, which were chosen from 8 for a low energy, a wide gap and few dangling bonds. First the learned potential PET-MAD-S 1.6 quenched them from the melt at about 70 K/ps, with springs to keep hot anions from pairing. r²SCAN then aged each by keeping whichever of over 100 local disturbances lowered it, and r²SCAN+rVV10 relaxed it to zero stress. Plain r²SCAN then relaxed its atoms once more. Each site is a random Al atom of a cell. The film only relaxes about the defect, and isn't melted or annealed with it, so an impurity that was there during growth may be bonded otherwise. Our plane-wave PAW DFT code relaxed each charge at fixed volume and spin, first in r²SCAN (500 eV) from distorted starts and from the neighbouring charges' structures, and then in HSE06 (450 eV) from the best of those, at the k-point (¼, ¼, ¼), with Γ too for the band edges. Spin–orbit coupling and zero-point motion are left out. Charged cells have Kumagai and Oba's correction, and vertical levels that of Gake et al., both in our own code, with the film's dielectric constants from perturbation theory in r²SCAN, at Γ in one to three of its cells.", "known_error": "In our tests, mostly on vacancies, H and main-group guests in oxides and nitrides, a site's thermodynamic level in HSE06 moved by 0.05 eV in VASP at the same structures (root mean square), by 0.2 in a cell four times as large, and by 0.2 with 60% more starts, which moved a mean of six sites by 0.1. Most hardly moved, and a few by 1 eV or more. Those starts moved HSE06's vertical levels by 0.4 eV, and formation energies in both HSE06 and r²SCAN by 0.2, apart from two sites in Si₃N₄. Where we compared them, HSE06's gaps of such cells lay from about 1.5 eV under measured ones (SiO₂ and AlN) to about 1 over (Nb₂O₅), so whether a level near an edge is in a real film's gap isn't settled.", "check_against_measurements": "In HSE06, eleven vertical levels in amorphous oxides were 0.9 eV from measured absorption, photoemission and detrapping energies (root mean square), which misses our bar of 0.6, though an absorption also has the attraction that these leave out. The error in a change was 1.2 eV, against 2.1 for predicting none. HSE06's thermodynamic levels in two silicate glasses failed against redox potentials in melts: under 80% of pairs were in order, and changes were worse than predicting none. A melt compensates each charge and these cells don't, and the errors follow the defect's charge, by about 1 eV for each unit.", "warnings": ["Some of these results are doubtful; see the notes after them."], "definitions": "A level is the Fermi level at which two relaxed charges are equal in energy, whatever barrier lies between them. A vertical level keeps the atoms of its first charge, and has no attraction between electron and hole. Each method's edges are its own highest filled and lowest empty levels of the same cell with nothing added. They can be tail states, and they and the film's own traps can lie on the miscoordinated atoms that a fast quench leaves. U is the level at which a charge gains an electron less that at which it loses one. It is given only at sites where every carrier is on or beside the defect, and the spin on the W changes in both steps with no bond between anions made or broken, so its mean needn't be the difference of the mean levels. A carrier counts as spread if under about half of it lies in a sphere of 15 atoms' volume. So small a cell can't hold a shallow, hydrogen-like state. A state with no unpaired electron is spin-restricted. Each method has its own state of each charge, which is the lowest that it found, except that one with a spread carrier has to be 0.7 eV lower to count, and one with a carrier trapped elsewhere 0.5 eV. Charges that weren't tried can be lower, as the film itself can trap further carriers. A bond is any contact within 0.45 Å of the covalent radii's sum that no third atom bridges at over 80°. Formation energies have the Fermi level at the method's own valence edge, and exchange atoms with bcc W and fcc Al. They leave out what the glass itself gained, where undoing the defect shows a gain. If the W held all the change, its formal valence would be the charge plus 3. An atom's spin or share is that in its Voronoi cell.", "charges_tried": ["+2", "+1", "0", "−1"], "charges_left_out_as_too_large_for_the_cell": ["+3"], "site": "3 of 6", "place_angstrom": [9.33, 0.58, 4.63], "bonds_of_the_Al_that_was_there_in_r2scan": "O at 1.77, O at 1.79, O at 1.84, O at 1.92, O at 2.09 Å", "the_host_cells_atoms_by_number_of_bonds_in_r2scan": {"Al": {"4": 16, "5": 12}, "O": {"2": 29, "3": 41}, "Si": {"4": 13, "5": 1}}, "structure_before_relaxing_made_from_the_r2scan_host": {"lattice_angstrom": [[10.836, -0.052, -0.068], [-0.042, 11.033, 0.379], [-0.039, 0.373, 11.604]], "positions_angstrom": {"Al1": [4.49, 10.91, 2.69], "Al2": [7.6, 1.71, 7.31], "Al3": [3.92, 1.87, 10.89], "Al4": [1.07, 10.72, 7.01], "Al5": [8.08, 1.33, 10.91], "Al6": [3.64, 9.95, 5.71], "Al7": [3.08, 2.95, 3.03], "Al8": [7.51, 7.66, 7.08], "Al9": [2.18, 7.51, 7.16], "Al10": [1.83, 11.22, 3.83], "Al11": [6.96, 8.62, 1.97], "Al12": [2.19, 4.21, 10.55], "Al13": [5.76, 9.87, 7.3], "Al14": [10.49, 7.97, 8.12], "Al15": [3.35, 7.99, 3.95], "Al16": [9.15, 9.67, 6.65], "Al17": [6.52, 4.99, 7.15], "Al18": [3.69, 4.76, 7.68], "Al19": [0.63, 6.58, 3.05], "Al20": [6.01, 3.89, 3.07], "Al21": [1.27, 1.67, 9.15], "Al22": [0.73, 4.82, 7.98], "Al23": [4.48, 9.98, 11.96], "Al24": [3.67, 1.08, 7.48], "Al25": [9.79, 9.84, 0.86], "Al26": [8.98, 8.54, 3.68], "Al27": [6.01, 0.95, 4.86], "O28": [10.24, 7.44, 3.68], "O29": [5.06, 4.54, 6.18], "O30": [5.78, 8.12, 7.89], "O31": [2.93, 9.26, 12.14], "O32": [4.68, 3.32, 11.36], "O33": [6.28, 11.39, 8.22], "O34": [3.66, 9.77, 3.82], "O35": [6.63, 1.58, 10.04], "O36": [5.32, 7.27, 10.34], "O37": [10.09, 2.98, 1.81], "O38": [1.07, 9.0, 7.48], "O39": [0.77, 4.08, 6.37], "O40": [5.44, 10.29, 5.57], "O41": [0.46, 4.22, 11.29], "O42": [1.55, 10.29, 2.42], "O43": [3.02, 5.22, 11.67], "O44": [6.98, 7.52, 0.69], "O45": [7.69, 6.14, 8.09], "O46": [8.68, 1.22, 3.03], "O47": [7.25, 7.9, 3.64], "O48": [4.18, 0.28, 0.52], "O49": [7.74, 1.16, 5.55], "O50": [2.31, 2.41, 10.42], "O51": [10.23, 0.45, 0.96], "O52": [0.27, 0.42, 9.72], "O53": [9.72, 9.72, 8.47], "O54": [9.01, 9.88, 4.8], "O55": [10.26, 11.16, 6.45], "O56": [3.3, 7.43, 8.5], "O57": [2.97, 8.24, 5.68], "O58": [4.37, 3.88, 2.26], "O59": [5.69, 5.25, 0.71], "O60": [5.45, 10.11, 10.52], "O61": [1.9, 0.93, 7.68], "O62": [3.3, 1.22, 3.03], "O63": [0.28, 3.15, 8.94], "O64": [5.45, 9.47, 1.87], "O65": [0.24, 5.54, 1.71], "O66": [1.48, 5.52, 4.14], "O67": [8.82, 10.72, 10.93], "O68": [1.76, 3.27, 1.99], "O69": [2.75, 5.69, 6.45], "O70": [9.67, 4.9, 9.25], "O71": [4.7, 1.49, 6.03], "O72": [7.65, 5.92, 10.69], "O73": [6.75, 6.55, 5.87], "O74": [0.23, 9.13, 12.43], "O75": [4.26, 1.16, 9.24], "O76": [7.45, 0.59, 0.84], "O77": [3.0, 3.52, 4.79], "O78": [11.04, 1.0, 3.51], "O79": [6.07, 0.63, 3.05], "O80": [3.57, 3.02, 7.27], "O81": [3.94, 10.32, 7.51], "O82": [6.73, 5.32, 3.59], "O83": [9.31, 7.89, 6.76], "O84": [5.51, 2.81, 4.39], "O85": [8.62, 9.25, 2.06], "O86": [2.08, 10.88, 5.56], "O87": [7.45, 9.45, 6.97], "O88": [6.99, 2.94, 2.04], "O89": [8.87, 1.14, 8.38], "O90": [9.55, 7.43, 9.52], "O91": [2.03, 7.73, 2.71], "O92": [0.68, 6.58, 7.8], "O93": [9.08, 2.73, 10.78], "O94": [2.31, 4.74, 8.9], "O95": [7.19, 3.38, 7.35], "O96": [5.13, 5.57, 8.38], "O97": [4.78, 7.05, 3.93], "Si98": [5.76, 0.45, 9.37], "Si99": [4.46, 3.11, 5.73], "Si100": [4.83, 7.16, 8.81], "Si101": [6.31, 6.68, 4.28], "Si102": [10.15, 1.42, 2.19], "Si103": [8.62, 6.16, 9.44], "Si104": [10.14, 3.61, 10.1], "Si105": [9.62, 10.96, 9.47], "Si106": [6.41, 6.71, 11.4], "Si107": [1.71, 8.96, 1.54], "Si108": [1.9, 4.72, 5.42], "Si109": [0.46, 4.01, 1.42], "Si110": [4.44, 4.26, 0.63], "Si111": [7.24, 1.39, 2.17], "W112": [9.33, 0.58, 4.63]}}, "gap_in_hse06_ev": 5.9, "gap_in_r2scan_ev": 4.75, "levels": [{"charges": "+2/+1", "above_valence_edge_in_hse06_ev": 2.14, "below_conduction_edge_in_hse06_ev": 3.76, "above_valence_edge_in_r2scan_ev": 1.31}, {"charges": "+1/0", "above_valence_edge_in_hse06_ev": 3.33, "below_conduction_edge_in_hse06_ev": 2.58, "above_valence_edge_in_r2scan_ev": 2.52}, {"charges": "0/−1", "above_valence_edge_in_hse06_ev": 4.84, "below_conduction_edge_in_hse06_ev": 1.06, "above_valence_edge_in_r2scan_ev": 3.89}], "vertical_levels": [{"from_charge": "+2", "to_charge": "+1", "above_valence_edge_in_hse06_ev": 3.62, "below_conduction_edge_in_hse06_ev": 2.28}, {"from_charge": "+1", "to_charge": "+2", "above_valence_edge_in_hse06_ev": 0.63, "below_conduction_edge_in_hse06_ev": 5.28}, {"from_charge": "+1", "to_charge": "0", "above_valence_edge_in_hse06_ev": 5.03, "below_conduction_edge_in_hse06_ev": 0.87}, {"from_charge": "0", "to_charge": "+1", "above_valence_edge_in_hse06_ev": 1.85, "below_conduction_edge_in_hse06_ev": 4.05}, {"from_charge": "0", "to_charge": "−1", "above_valence_edge_in_hse06_ev": 6.21, "below_conduction_edge_in_hse06_ev": -0.31, "notes_on_hse06": ["Here it lies within the conduction band."]}, {"from_charge": "−1", "to_charge": "0", "above_valence_edge_in_hse06_ev": 3.35, "below_conduction_edge_in_hse06_ev": 2.55}], "u_by_charge_in_hse06_ev": {"+1": 1.19, "0": 1.51}, "states_in_hse06": [{"charge": "+2", "unpaired_electrons": 1, "carriers": "on or beside the defect", "lowest_of_the_charges_tried_at_fermi_levels": "below 2.14 eV", "formation_energy_in_r2scan_ev": 2.26, "correction_included_in_hse06_ev": 1.36, "bonds_of_the_added_W": "O at 1.78, O at 1.85, O at 1.92, O at 2.01, O at 2.03 Å", "atoms_with_most_spin": [{"atom": "W112", "spin": 0.77}], "unpaired_electrons_tried_in_either_method": [1], "starts": {"HSE06": 1, "r²SCAN": 8}, "largest_force_ev_per_angstrom": 0.016, "relaxed_positions_of_atoms_that_moved_over_0.15_angstrom": {"Al2": [7.47, 1.89, 8.11], "Al4": [1.19, 10.66, 7.09], "Al10": [2.01, 11.04, 3.81], "Al27": [5.9, 1.0, 4.77], "O35": [6.85, 1.55, 9.83], "O46": [8.62, 1.18, 2.79], "O49": [7.73, 1.16, 5.23], "O51": [10.1, 0.44, 0.8], "O76": [7.23, 0.62, 0.71], "O95": [7.16, 3.43, 7.51], "Si102": [10.1, 1.43, 2.03], "Si111": [7.12, 1.42, 2.04]}}, {"charge": "+1", "unpaired_electrons": 2, "carriers": "on or beside the defect", "lowest_of_the_charges_tried_at_fermi_levels": "above 2.14 eV and below 3.33 eV", "formation_energy_in_r2scan_ev": 3.57, "correction_included_in_hse06_ev": 0.41, "bonds_of_the_added_W": "O at 1.82, O at 1.92, O at 1.99, O at 2.04, O at 2.25 Å", "atoms_with_most_spin": [{"atom": "W112", "spin": 1.55}, {"atom": "O54", "spin": 0.11, "from_the_added_atom_angstrom": 2.0, "bonds": "Al at 1.77, Al at 1.88, W at 1.99 Å"}], "other_minima": [{"uncorrected_energy_over_this_in_hse06_ev": 0.16, "unpaired_electrons": 0}], "unpaired_electrons_tried_in_either_method": [0, 2], "starts": {"HSE06": 2, "r²SCAN": 12}, "largest_force_ev_per_angstrom": 0.026, "relaxed_positions_of_atoms_that_moved_over_0.15_angstrom": {"Al2": [7.46, 1.88, 8.09], "Al5": [8.23, 1.27, 10.99], "Al27": [5.9, 1.03, 4.79], "O35": [6.87, 1.53, 9.83], "O46": [8.64, 1.12, 2.83], "O49": [7.63, 1.33, 5.34], "O51": [10.06, 0.43, 0.76], "O54": [9.27, 9.86, 4.79], "O76": [7.24, 0.65, 0.72], "O78": [11.03, 0.9, 3.35], "O87": [7.48, 9.47, 6.8], "O95": [7.15, 3.46, 7.58], "Si102": [10.13, 1.34, 2.06], "W112": [9.27, 0.79, 4.74]}}, {"charge": "0", "unpaired_electrons": 3, "carriers": "on or beside the defect", "lowest_of_the_charges_tried_at_fermi_levels": "above 3.33 eV and below 4.84 eV", "formation_energy_in_r2scan_ev": 6.09, "bonds_of_the_added_W": "O at 2.01, O at 2.02, O at 2.05, O at 2.06, O at 2.23 Å", "atoms_with_most_spin": [{"atom": "W112", "spin": 2.29}, {"atom": "O55", "spin": 0.15, "from_the_added_atom_angstrom": 2.0, "bonds": "Al at 1.75, Al at 1.84, W at 2.02 Å"}, {"atom": "O49", "spin": 0.12, "from_the_added_atom_angstrom": 2.0, "bonds": "Al at 1.83, Al at 1.86, W at 2.05 Å"}, {"atom": "O54", "spin": 0.12, "from_the_added_atom_angstrom": 2.0, "bonds": "Al at 1.76, Al at 1.87, W at 2.01 Å"}], "unpaired_electrons_tried_in_either_method": [1, 3], "starts": {"HSE06": 1, "r²SCAN": 14}, "largest_force_ev_per_angstrom": 0.025, "relaxed_positions_of_atoms_that_moved_over_0.15_angstrom": {"Al2": [7.5, 1.75, 7.45], "O46": [8.64, 1.28, 2.89], "O49": [7.55, 1.3, 5.65], "O53": [9.62, 9.61, 8.54], "O54": [9.3, 9.87, 4.83], "O55": [10.35, 11.08, 6.69], "W112": [9.34, 0.82, 4.77]}}, {"charge": "−1", "unpaired_electrons": 4, "carriers": "on or beside the defect", "lowest_of_the_charges_tried_at_fermi_levels": "above 4.84 eV", "formation_energy_in_r2scan_ev": 9.98, "correction_included_in_hse06_ev": 0.11, "bonds_of_the_added_W": "O at 2.04, O at 2.10, O at 2.12, O at 2.25, O at 2.36 Å", "atoms_with_most_spin": [{"atom": "W112", "spin": 3.1}, {"atom": "O49", "spin": 0.16, "from_the_added_atom_angstrom": 2.1, "bonds": "Al at 1.78, Al at 1.79, W at 2.12 Å"}, {"atom": "O55", "spin": 0.16, "from_the_added_atom_angstrom": 2.0, "bonds": "Al at 1.73, Al at 1.85, W at 2.04 Å"}, {"atom": "O46", "spin": 0.13, "from_the_added_atom_angstrom": 2.1, "bonds": "Si at 1.65, Si at 1.68, W at 2.10 Å"}], "other_minima": [{"uncorrected_energy_over_this_in_hse06_ev": 0.05, "unpaired_electrons": 2}, {"uncorrected_energy_over_this_in_hse06_ev": 0.13, "unpaired_electrons": 2}, {"uncorrected_energy_over_this_in_hse06_ev": 0.26, "unpaired_electrons": 0}], "unpaired_electrons_tried_in_either_method": [0, 2, 4], "starts": {"HSE06": 4, "r²SCAN": 17}, "largest_force_ev_per_angstrom": 0.035, "relaxed_positions_of_atoms_that_moved_over_0.15_angstrom": {"O49": [7.5, 1.23, 5.67], "O54": [9.19, 9.84, 4.81], "O55": [10.36, 11.11, 6.7], "O78": [11.17, 1.08, 3.41], "W112": [9.45, 1.13, 4.86]}}], "notes_on_the_results": {"warnings": ["HSE06 often shares a hole between two O in silica, as at five of our six sites of Al there, where spin resonance finds it on one."]}}